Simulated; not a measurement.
{"formula": "BaN4", "space_group": "P-1", "property": "plasma frequency and Fermi velocity", "method": {"name": "r²SCAN", "program": "The DFT code and BoltzTraP2 26.3.1", "known_error": "In our tests on 28 metals, its plasma frequencies missed the measured ones by 13% in the median and were mostly too high, most of all in the magnets Fe and FeSn, at 1.7 and 2.6 times the measured."}, "notes": ["BoltzTraP2 interpolated the bands from 694 irreducible k-points. The sums over the Fermi surface are at 300 K, without spin–orbit coupling. The plasma frequency is Drude's, unscreened. All electrons are taken to have one mean free path λ, which isn't calculated. Correlations that make electrons heavier are left out."], "values": {"plasma_frequency_eV": 2.62, "rms_fermi_velocity_1e5_m_per_s": 3.08, "resistivity_times_mean_free_path_1e-16_ohm_m2": 24.0, "lowest_plasma_frequency_eV": 1.72, "highest_plasma_frequency_eV": 3.43, "resistivity_times_mean_free_path_along_best_axis_1e-16_ohm_m2": 15.2, "resistivity_times_mean_free_path_along_worst_axis_1e-16_ohm_m2": 46.9}, "structure": {"cell": {"a": 4.297, "b": 4.983, "c": 8.232, "alpha": 101.27, "beta": 98.29, "gamma": 102.67}, "sites": [["Ba", "2i", 0.0556, 0.137, 0.2859], ["N", "2i", 0.024, 0.4263, 0.9447], ["N", "2i", 0.2967, 0.7283, 0.47], ["N", "2i", 0.4371, 0.0472, 0.0522], ["N", "2i", 0.4866, 0.7397, 0.3809]], "relaxed_in": "r²SCAN", "starting_structure": "a calculated one from the Alexandria database"}, "ground_state": {"method": "r²SCAN", "program": "dft", "energy_above_hull_meV_per_atom": 21, "magnetic_order": "none"}, "notes_on_the_results": {"notes": ["The plasma frequency is 3.43 eV at 18° from the normal to the bc plane, 2.40 at 17° from b and 1.72 at 13° from the normal to the ab plane, with a root mean square of 2.62. On their own k-mesh, these sums have 0.46 states per eV and atom at the Fermi level.", "The resistivity times λ is 15.2 × 10⁻¹⁶ Ω m² at 22° from the normal to the bc plane, 26.6 at 21° from b and 46.9 at 15° from the normal to the ab plane, with a harmonic mean of 24.0."]}, "run_times": {"this_property": ["r²SCAN single point with band energies, 3 runs (10 atoms, 280 k-points): from 15 s (bands at 242 k-points) to 21 s (bands at 694 k-points) on 16 vCPUs (AMD EPYC), summing to 55 s.", "BoltzTraP2, band interpolation and Boltzmann transport, 2 runs (10 atoms, 5 bands): 3 s (242 irreducible k-points) and 3 s (694 irreducible k-points) on 4 vCPUs (AMD EPYC).", "Together these used 15 vCPU-minutes."]}}